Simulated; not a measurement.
{"step": "MoO2I2* → MoOI2* + O*", "covered_by": "Al*, 6 in the cell, or 5.4 a nm²", "face": "Mo(321)", "about": "Part of a network of reactions for the thermal atomic layer deposition of Mo on itself. The slab was cut from the crystal at rev-vdW-DF2's lattice (a = 3.149 Å), and is 8.2 Å thick, with its lowest 45% of atoms held. It has narrow (110) terraces, between close-packed steps. In rev-vdW-DF2's tests of this slab with Cl, CO and an adatom, a finer k-mesh than the energies' moved an energy of adsorption by up to 0.02 eV (0.9%), a wider cell (where the site was the same) by 0.010 eV (0.5%), and more held layers by 0.007 eV (0.4%), where the percentages are of those energies' mean size.", "method": "Plane-wave PAW DFT in our DFT code. rev-vdW-DF2 made the structures and vibrations, from starts that learned potentials proposed, and r²SCAN+rVV10, optB88-vdW and RPBE are single points on those structures. optB88-vdW is close kin to rev-vdW-DF2, so their agreement shows little. RPBE has no dispersion, so it binds large fragments too weakly, to the slab and to each other. A star marks what is adsorbed. Energies are electronic, with no zero-point energy unless they say so. PET-MAD ran with D3 dispersion. The slab is Mo66, with its lowest 30 atoms held, in a cell of 1.11 nm² by 25 Å, with a dipole correction. Its k-mesh is 2×2 shifted for structures and 3×3 for energies, which are extrapolated from a Gaussian smearing of 0.2 eV. Each energy had a search for lower electronic states. rev-vdW-DF2's also tested for a magnet, and the other methods have spin only where it found one. In a bond or a structure the slab's atoms are marked (s) and the layer's (l), and z is from the slab's highest atom under the layer alone. Atoms count as bonded within 1.22 times the sum of their covalent radii plus 0.1 Å, and hollows of different stacking aren't told apart. Wavenumbers are with the slab held still, so by the reduced mass the stretch of a bond to one of its atoms is too low, by up to about half where that atom is much the lighter. The layer is held still too, so the stretch of a heavy atom's bond to one of its light atoms can be several times too low. The layer serves as the surface. Its atoms stay near their places in the lowest arrangement found in which all touch the slab, and none of the slab's moves by over about 1.8 Å. Each energy is taken against that layer alone. Whatever the equation names is added to the whole layer. Whether such a layer would form, or last at a process's temperature, isn't tested here. Each reactant and product is at its lowest found, in a cell of its own with the whole layer.", "the_layer_alone_in_rev-vdW-DF2": {"copies_by_their_bonds": {"Al to 6 Mo": 6}, "contacts_of_bonding_length_between_copies": {"Al–Al": 6}}, "search": "The learned potential PET-MAD began 18 scans and 40 guesses with the bonds half made, and refined the lowest. DFT tried 2 of its lowest paths, and a lower one may exist. Moves between sites are taken to be faster than the step.", "known_errors": ["Against 15 barriers of small molecules on Ru, Rh, Ir and NiAl, derived from measurements (three are those of functionals that match molecular beams, one of them RPBE), the mean absolute error was 0.41 eV (46% of the mean size) in rev-vdW-DF2, 0.50 (55%) in r²SCAN+rVV10, 0.35 (39%) in optB88-vdW and 0.16 (18%) in RPBE. On average rev-vdW-DF2 put the 7 from the gas 0.56 eV (77%) too low, the 5 splittings on the surface 0.29 eV (31%) too low and the 3 recombinations 0.28 eV (22%) too high. In rev-vdW-DF2, 29 differences between them of over 0.2 eV (0.87 on average) were 58% off, and 86% had the right sign. So rev-vdW-DF2 missed our pass mark (0.2 eV and 25%, with differences under 50% off and 85% right in sign). RPBE met it. Trends between faces are barely tested. No measured case had a halogen, a precursor or a large ligand, or was on Mo or a silicide.", "In all 26 whole reactions that were checked against tabulated enthalpies (of metal halides, carbonyls and RuO₄), all four methods put the way from the gaseous precursor to the film too far uphill, by a mean 1.6 to 1.9 eV a molecule (47% to 57% of the mean size). Their spread doesn't show this error, and how it's shared among the steps is unknown.", "That check is of clean faces. Among spectators only two values were checked, water's binding among O on Ru and CO's barrier to burning among O on Rh (with 0.44 of a layer, against the measured 0.5), and the mean absolute error was 0.18 eV (20% of the mean size) in rev-vdW-DF2, 0.33 (37%) in r²SCAN+rVV10, 0.18 (21%) in optB88-vdW and 0.27 (30%) in RPBE. These are too few for a pass.", "A lower arrangement may exist. A fragment that is no step's reactant has seldom had such a start.", "Of 161 random states and tops on covered faces, a search twice as long from another seed found one lower by over 0.1 eV for 29 (18%), by 1.12 eV at most, and only a higher one for 25. It found one for 1 of the 2 that had none.", "In 14 random cases with no spin in the narrower cells, VASP's r²SCAN+rVV10 gave the saddles' heights over their two ends within 0.008 eV of this program's on average (1.0% of their mean size), and 0.04 eV at worst."], "outcome": "The top is a saddle that was converged on DFT's forces, with a negative curvature along its mode. DFT relaxations from its two sides gave the structures before and after it. Those could stop at 0.05 eV/Å, so either may be a shelf and no true minimum.", "top_above_the_reactants_eV": {"covered": {"rev-vdW-DF2": 0.33, "r²SCAN+rVV10": 0.34, "optB88-vdW": 0.31, "RPBE": 0.3, "range": "0.04 eV, 13% of their mean size (0.03 eV without RPBE)"}, "clean": {"rev-vdW-DF2": 0.19, "r²SCAN+rVV10": 0.18, "optB88-vdW": 0.15, "RPBE": 0.09}}, "top_above_the_free_molecule_eV": {"covered": {"rev-vdW-DF2": -5.53, "r²SCAN+rVV10": -5.92, "optB88-vdW": -5.59, "RPBE": -3.28, "range": "2.64 eV, 52% of their mean size (0.39 eV without RPBE)", "signs": "agree"}, "clean": {"rev-vdW-DF2": -6.87, "r²SCAN+rVV10": -7.63, "optB88-vdW": -6.74, "RPBE": -4.72}}, "rise_of_the_top_from_the_clean_face_eV": {"rev-vdW-DF2": 1.34, "r²SCAN+rVV10": 1.71, "optB88-vdW": 1.15, "RPBE": 1.44, "range": "0.56 eV, 40% of their mean size (0.56 eV without RPBE)", "signs": "agree"}, "rates": {"about": "By transition-state theory, at kT/h over the highest in free energy of the top and the two sides, with no tunnelling, diffusion or count of equivalent paths. Where two fragments meet, a constant is per site, and is to be multiplied by both coverages. The adsorbate's atoms vibrate harmonically on a rigid slab, with imaginary modes and those under 50 cm⁻¹ raised to that, which understates the entropy of what is loosely bound. They leave out the layer's own vibrations and the entropy of its arrangements. The products apart have no energy here, so no rise to them is counted.", "°C": [200, 300, 400], "forward": {"rev-vdW-DF2_zero_point_change_to_the_top_eV": -0.02, "rev-vdW-DF2_prefactor_over_the_top_at_300_°C_per_s": "7.3e+12", "log10_rate_constant_per_s": {"rev-vdW-DF2": [9.6, 10.2, 10.6], "r²SCAN+rVV10": [9.4, 10.0, 10.5], "optB88-vdW": [9.8, 10.3, 10.7], "RPBE": [9.8, 10.4, 10.8], "range": [0.4, 0.4, 0.3], "range_without_RPBE": [0.4, 0.3, 0.2]}}, "from_the_gas": {"about": "Of an ideal gas that is trapped at every collision, and then either leaves or takes this step, on 15 sites a nm².", "collisions_per_site_and_s_at_10_Pa": [4100.0, 3800.0, 3500.0], "log10_chance_per_collision": {"rev-vdW-DF2": [0.0, 0.0, 0.0], "r²SCAN+rVV10": [0.0, 0.0, 0.0], "optB88-vdW": [0.0, 0.0, 0.0], "RPBE": [0.0, 0.0, 0.0], "range": [0.0, 0.0, 0.0], "range_without_RPBE": [0.0, 0.0, 0.0]}}}, "in_rev-vdW-DF2": {"apart": {"MoO2I2*": "Mo to 2 Al and 4 Mo; I to 1 Mo; I to 2 Mo; O to 2 Al; O to 2 Al and 1 Mo"}, "along_the_path": {"before": {"eV_against_the_top_on_the_structures_mesh": -0.33, "parting_Mo1–O5_Å": 2.11, "bonded": "Mo to 2 Al and 4 Mo; I to 1 Mo; I to 2 Mo; O to 2 Al; O to 2 Al and 1 Mo"}, "top": {"eV_against_the_top_on_the_structures_mesh": 0.0, "parting_Mo1–O5_Å": 2.67, "bonded": "Mo to 2 Al and 4 Mo; I to 2 Mo (×2); O to 2 Al; O to 2 Al and 1 Mo"}, "after": {"eV_against_the_top_on_the_structures_mesh": -0.57, "parting_Mo1–O5_Å": 4.26, "bonded": "Mo to 2 Al and 4 Mo; I to 2 Mo; I to 3 Mo; O to 2 Al; O to 2 Al and 1 Mo"}}, "at_the_top": {"bonds_to_the_slab_Å": {"Mo1–Mo(s)": [2.38, 2.7, 2.77, 3.16], "Mo1–Al(l)": [2.93, 3.07], "I2–Mo(s)": [2.83, 3.11], "I3–Mo(s)": [2.85, 2.92], "O4–Al(l)": [1.82, 1.83], "O5–Al(l)": [1.8, 1.85], "O5–Mo(s)": [2.32]}, "own_bonds_Å": {"Mo1–I2": 2.87, "Mo1–I3": 3.19, "Mo1–O4": 2.18}, "bader_charge_e": -3.39, "bader_charges_e": {"Mo1": 0.61, "I2": -0.4, "I3": -0.4, "O4": -1.6, "O5": -1.6}, "work_function_eV": {"the_layer_alone": 4.58, "with_it": 4.49}, "wavenumbers_cm-1": "37i 37 48 56 86 108 114 126 170 190 308 392 466 484 547", "structure_Å": "Mo1 0.00 0.00 1.47; I2 -1.13 2.42 2.53; I3 2.90 -0.70 2.58; O4 -1.69 -1.19 2.15; O5 0.58 -2.61 1.44; Mo(s) -0.72 -0.05 -0.80; Mo(s) 1.24 -1.96 -0.68; Mo(s) 2.26 0.56 0.11; Mo(s) 0.38 2.40 0.14; Al(l) -2.96 -0.63 0.98; Al(l) -1.20 -2.66 1.19; Mo(s) -1.65 4.28 0.09; Mo(s) 4.31 -1.39 0.11; Al(l) 1.11 -4.31 0.94"}}, "doubts": ["Some of these results are doubtful; see the notes after them."], "notes_on_the_results": {"doubts": ["On PET-MAD 52 of 112 starts of MoO2I2* broke up, so it may split as it lands. Its state is only the lowest that stayed whole.", "On PET-MAD 84 of 112 starts of MoO2I2* on the clean face broke up, so it may split as it lands. Its state is only the lowest that stayed whole."]}, "run_times": ["a search for a fragment's layers with the learned potential PET-MAD (90 atoms): 1,869 s on 16 vCPUs (AMD EPYC).", "anneals by molecular dynamics, and relaxations with a learned potential, and not DFT (72 atoms): 137 s on one shared H100.", "relaxations with a learned potential, and not DFT (72 atoms): 1 s on one shared H100.", "rev-vdW-DF2 relaxation of a slab in our DFT code, 3 runs (72 atoms): 46 to 82 s each on 16 vCPUs (AMD EPYC).", "rev-vdW-DF2 single point on a slab in our DFT code, with a search for lower electronic states, 3 runs (72 to 77 atoms): 49 to 532 s each on 16 vCPUs (AMD EPYC, Intel Xeon).", "a search for a fragment's poses with the learned potential PET-MAD (77 atoms): 757 s on 16 vCPUs (Intel Xeon).", "a search for a step's saddles with the learned potential PET-MAD (77 atoms): 530 s on 16 vCPUs (AMD EPYC).", "rev-vdW-DF2 search for a saddle and its ends in our DFT code, with the learned potential PET-MAD choosing the steps (77 atoms): 1,392 s on 16 vCPUs (Intel Xeon).", "r²SCAN+rVV10 single point on a slab in our DFT code, with a search for lower electronic states, 2 runs (72 to 77 atoms): 114 to 397 s each on 16 vCPUs (AMD EPYC, Intel Xeon).", "optB88-vdW single point on a slab in our DFT code, with a search for lower electronic states, 2 runs (72 to 77 atoms): 66 to 187 s each on 16 vCPUs (AMD EPYC, Intel Xeon).", "RPBE single point on a slab in our DFT code, with a search for lower electronic states, 2 runs (72 to 77 atoms): 54 to 58 s each on 16 vCPUs (AMD EPYC).", "rev-vdW-DF2 force constants of an adsorbate by finite differences in our DFT code (77 atoms): 731 s on 16 vCPUs (Intel Xeon)."]}